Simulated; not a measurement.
{"formula": "Ta3Nb4Mn", "space_group": "P4/mmm", "property": "orbital make-up of the electronic states", "method": {"name": "r²SCAN, with Löwdin's projections of the states", "program": "our DFT code", "known_error": "In our tests on 61 crystals, our DFT code and VASP agreed within 0.05 eV on a centre and 1 point on a share nine times in ten, but another choice of orbitals often changes a share by 10 to 60% of itself, and typically moves a centre by 0.1 eV, or by 0.3 for an early metal's d and 0.7 for a metal's p."}, "notes": ["Our DFT code projects the states on free atoms' orbitals, made orthogonal by Löwdin's method, and our own script averages over energy, so counts and shares are approximate.", "A shell's centre is the mean energy of the middle 80% of its filled states, over all its element's atoms, and its marks are the means around their 10% and 90% points. Its count includes its share of the bonds, so a formally empty shell has one too.", "Energies are from the Fermi level, and states are counted down to −12 eV, or −17 for Ta 5d and Nb 4d. A shell may have gaps between its marks, so its centre is a mean and needn't be a level. Weight in a distant band can pull a mark far out, and the centre too.", "Densities of states are of both spins, and are converged to about 5%, except beside narrow peaks and in dips. Those at the Fermi level are averaged over about 0.1 eV, so beside a steep edge they take in its tail.", "The rest of the states lies in shells that aren't named, such as most elements' outer s, or in no orbital, as between the atoms. Most metals' empty p shells aren't projected on, so their neighbours' counts and shares take in part of that weight.", "These states are calculated without spin–orbit coupling, which would split Ta 5d.", "The remaining notes are on the crystal's structure and ground state.", "r²SCAN can give a metal moments that are too large, or that the real one lacks, and can choose the wrong order."], "caution": "The crystal's structure or ground state is in some doubt; see the notes after the results.", "values": {"filled_shells": {"Ta 5d": {"electrons_per_atom": 4.0, "centre_eV": -1.7, "lower_mark_eV": -3.5, "upper_mark_eV": -0.3}, "Nb 4d": {"electrons_per_atom": 4.3, "centre_eV": -1.84, "lower_mark_eV": -3.7, "upper_mark_eV": -0.4}, "Mn 3d": {"electrons_per_atom": 5.7, "centre_eV": -2.21, "lower_mark_eV": -3.5, "upper_mark_eV": -0.5}}, "states_at_the_fermi_level_per_eV_per_atom": 1.17, "mean_states_per_eV_per_atom_in_ranges_from_the_fermi_level": {"−1.5 to 0 eV": 1.4, "−0.3 to 0 eV": 1.37, "0 to 0.3 eV": 1.05, "0 to 1.5 eV": 0.69}, "shares_at_the_fermi_level_percent": {"Nb 4d": 44, "Ta 5d": 30, "Mn 3d": 11, "the rest": 15}, "states_at_the_fermi_level_per_eV_per_atom_of_its_element": {"Ta 5d": 0.95, "Nb 4d": 1.03, "Mn 3d": 1.02}}, "structure": {"cell": {"a": 3.273, "c": 13.019}, "sites": [["Ta", "1a", 0, 0, 0], ["Ta", "2g", 0, 0, 0.2559], ["Nb", "2h", 0.5, 0.5, 0.1294], ["Nb", "2h", 0.5, 0.5, 0.3832], ["Mn", "1b", 0, 0, 0.5]], "relaxed_in": "r²SCAN", "starting_structure": "a calculated one from the Alexandria database"}, "ground_state": {"method": "r²SCAN", "program": "our DFT code", "energy_above_hull_meV_per_atom": 69, "magnetic_order": "antiferromagnetic", "kind_of_order_is_decided_in_this_method": false}, "notes_on_the_results": {"notes": ["Within 1.5 eV of the Fermi level the density of states, per eV and atom and averaged over about 0.1 eV, is highest (1.64) at −1.40 eV. It stays above half of that from −1.88 to +0.42 eV, which reaches beyond those 1.5 eV. Within 1.5 eV of the Fermi level it is lowest (0.46) at +1.20 eV.", "The remaining notes are on the crystal's structure and ground state.", "The magnetic order is undecided, since the lowest states are too close to rank with confidence."]}, "run_times": {"this_property": ["Our DFT code, r²SCAN single point with density of states (32 atoms, 363 k-points, 1,200-point k-mesh for the density of states, spin-polarised): 5.0 min on 16 vCPUs (AMD EPYC)."]}}